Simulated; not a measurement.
{"formula": "BaMn2Se3", "space_group": "Cmcm", "property": "altermagnetism and spin splitting", "method": {"name": "r²SCAN+rVV10", "program": "dft", "known_error": "Its classing of a given order agreed with a second analysis for all 137 antiferromagnets in our tests, so it is as sure as the calculated order and structure."}, "notes": ["The remaining notes are on the crystal's structure and ground state.", "Without a U, the gap in r²SCAN+rVV10 of a compound with moments on an open d shell can be several times too narrow.", "r²SCAN+rVV10 can choose the wrong magnetic order, or give one to a crystal that really has none."], "values": {"is_altermagnet": false, "largest_spin_moment_within_a_sphere_μB": 4.4, "best_other_order_less_best_altermagnet_meV_per_magnetic_atom": -45}, "structure": {"cell": {"a": 4.179, "b": 14.121, "c": 10.056}, "sites": [["Ba", "4c", 0, 0.2489, 0.25], ["Mn", "4a", 0, 0, 0], ["Mn", "4c", 0, 0.5276, 0.25], ["Se", "4c", 0, 0.9291, 0.25], ["Se", "8f", 0, 0.3706, 0.5515]], "relaxed_in": "r²SCAN+rVV10", "starting_structure": "a calculated one from the Open Quantum Materials Database"}, "ground_state": {"method": "r²SCAN+rVV10", "program": "dft", "energy_above_hull_meV_per_atom": 26, "magnetic_order": "antiferromagnetic"}, "notes_on_the_results": {"notes": ["In the calculated order, spins are opposed in all of the Mn1–Mn2 pairs at 3.29 Å and in none of the Mn1–Mn1 pairs at 4.18 Å. An element's sites are numbered as they come in the structure. The real crystal's pattern can be another.", "It isn't an altermagnet, since a translation takes one spin's atoms to the other's, which makes the two spins' bands the same at every k-point. Of the orders that were searched, the best altermagnet lies 45 meV per Mn higher. That compares the best order of each sort on the structure and k-points of the search's rougher runs, and so leaves out what each gains by relaxing."]}}